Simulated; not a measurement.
{"series": "The ions of SiMe₄₋ₙ(NH2)ₙ, in the gas", "what_changes": "the number of Me ligands that NH2 replaces, n", "about": "These values are gathered from the members' own records, and the series may have further members that aren't given here. A pair of members is compared in the methods that have both. The methods disagree on it if two put it in opposite orders, each by more than any stated margin, and it's otherwise too close to tell if one is within that margin. Signs are counted likewise. A percentage is null where the mean size is within the margin. Agreement between methods doesn't show that they're right.", "quantities": [{"quantity": "the vertical ionisation energy, in eV", "methods_and_checks": ["Single points in PySCF, in a triple-zeta basis with diffuse functions (quadruple zeta for CCSD(T)), on ωB97X-D3(BJ) structures, with a shared spin–orbit shift and, unless the value is vertical, zero-point energy. A member may never have been made. The check that follows covers only the members that are marked as within it. On 58 measured vertical ionisation energies of main-group molecules (all closed-shell, and mostly halides, hydrides and organics), ωB97M-V is off by a mean of 0.14 eV (1.3%), which passes the limit of 3% that was set beforehand, as do its trends."], "members": [{"member": "SiMe4", "ωB97M-V": 10.4, "PBE0-D3(BJ)": 10.12, "r²SCAN-D4": 9.9, "B2GP-PLYP-D3(BJ)": 10.42, "CCSD(T)": 10.64}, {"member": "SiMe3(NH2)", "ωB97M-V": 9.27, "PBE0-D3(BJ)": 8.98, "r²SCAN-D4": 8.82, "B2GP-PLYP-D3(BJ)": 9.3, "CCSD(T)": 9.38}, {"member": "SiMe2(NH2)2", "ωB97M-V": 9.18, "PBE0-D3(BJ)": 8.81, "r²SCAN-D4": 8.55, "B2GP-PLYP-D3(BJ)": 9.11, "CCSD(T)": 9.35}, {"member": "SiMe(NH2)3", "ωB97M-V": 9.14, "PBE0-D3(BJ)": 8.76, "r²SCAN-D4": 8.48, "B2GP-PLYP-D3(BJ)": 9.04, "CCSD(T)": 9.21}, {"member": "Si(NH2)4", "ωB97M-V": 9.16, "PBE0-D3(BJ)": 8.71, "r²SCAN-D4": 8.37, "B2GP-PLYP-D3(BJ)": 9.03, "CCSD(T)": 9.32}], "agreement": {"margin": 0.05, "all methods": {"on_each_member's_sign": {"agree": 5, "disagree": 0}, "on_each_pair's_order": {"agree": 6, "disagree": 1, "too_close_to_tell": 3}}, "PBE0-D3(BJ) against ωB97M-V": {"on_each_member's_sign": {"agree": 5, "disagree": 0}, "on_each_pair's_order": {"agree": 7, "disagree": 0, "too_close_to_tell": 3}, "mean_difference": -0.354, "mean_absolute_difference_as_percent_of_the_mean_size": 3.8, "mean_absolute_difference_in_changes_between_members_as_percent_of_their_mean_size": 16.3}, "r²SCAN-D4 against ωB97M-V": {"on_each_member's_sign": {"agree": 5, "disagree": 0}, "on_each_pair's_order": {"agree": 7, "disagree": 0, "too_close_to_tell": 3}, "mean_difference": -0.606, "mean_absolute_difference_as_percent_of_the_mean_size": 6.4, "mean_absolute_difference_in_changes_between_members_as_percent_of_their_mean_size": 31.9}, "B2GP-PLYP-D3(BJ) against ωB97M-V": {"on_each_member's_sign": {"agree": 5, "disagree": 0}, "on_each_pair's_order": {"agree": 7, "disagree": 0, "too_close_to_tell": 3}, "mean_difference": -0.05, "mean_absolute_difference_as_percent_of_the_mean_size": 0.7, "mean_absolute_difference_in_changes_between_members_as_percent_of_their_mean_size": 16.7}, "CCSD(T) against ωB97M-V": {"on_each_member's_sign": {"agree": 5, "disagree": 0}, "on_each_pair's_order": {"agree": 6, "disagree": 0, "too_close_to_tell": 4}, "mean_difference": 0.15, "mean_absolute_difference_as_percent_of_the_mean_size": 1.6, "mean_absolute_difference_in_changes_between_members_as_percent_of_their_mean_size": 15.2}}}, {"quantity": "the adiabatic ionisation energy, in eV", "methods_and_checks": ["Single points in PySCF, in a triple-zeta basis with diffuse functions (quadruple zeta for CCSD(T)), on ωB97X-D3(BJ) structures, with a shared spin–orbit shift and, unless the value is vertical, zero-point energy. A member may never have been made. Each ion has the lowest form that any start reached. Other isomers weren't searched for, and may lie lower. The check that follows covers only the members that are marked as within it. On 34 measured adiabatic ionisation energies of main-group molecules (mostly small hydrides, halides and alkyls, and none of Ga, In, Sn or Zn), ωB97M-V is off by a mean of 0.16 eV (1.6%), which passes the limit of 3% that was set beforehand, as do its trends."], "members": [{"member": "SiMe4", "ωB97M-V": 9.32, "PBE0-D3(BJ)": 9.18, "r²SCAN-D4": 9.07, "B2GP-PLYP-D3(BJ)": 9.29, "CCSD(T)": 9.43}, {"member": "SiMe3(NH2)", "ωB97M-V": 8.77, "PBE0-D3(BJ)": 8.55, "r²SCAN-D4": 8.44, "B2GP-PLYP-D3(BJ)": 8.77, "CCSD(T)": 8.87}, {"member": "SiMe2(NH2)2", "ωB97M-V": 8.48, "PBE0-D3(BJ)": 8.21, "r²SCAN-D4": 8.06, "B2GP-PLYP-D3(BJ)": 8.43, "CCSD(T)": 8.6}, {"member": "SiMe(NH2)3", "ωB97M-V": 8.48, "PBE0-D3(BJ)": 8.21, "r²SCAN-D4": 8.05, "B2GP-PLYP-D3(BJ)": 8.43, "CCSD(T)": 8.6}, {"member": "Si(NH2)4", "ωB97M-V": 8.48, "PBE0-D3(BJ)": 8.21, "r²SCAN-D4": 8.04, "B2GP-PLYP-D3(BJ)": 8.43, "CCSD(T)": 8.61}], "agreement": {"margin": 0.05, "all methods": {"on_each_member's_sign": {"agree": 5, "disagree": 0}, "on_each_pair's_order": {"agree": 7, "disagree": 0, "too_close_to_tell": 3}}, "PBE0-D3(BJ) against ωB97M-V": {"on_each_member's_sign": {"agree": 5, "disagree": 0}, "on_each_pair's_order": {"agree": 7, "disagree": 0, "too_close_to_tell": 3}, "mean_difference": -0.234, "mean_absolute_difference_as_percent_of_the_mean_size": 2.7, "mean_absolute_difference_in_changes_between_members_as_percent_of_their_mean_size": 15.7}, "r²SCAN-D4 against ωB97M-V": {"on_each_member's_sign": {"agree": 5, "disagree": 0}, "on_each_pair's_order": {"agree": 7, "disagree": 0, "too_close_to_tell": 3}, "mean_difference": -0.374, "mean_absolute_difference_as_percent_of_the_mean_size": 4.3, "mean_absolute_difference_in_changes_between_members_as_percent_of_their_mean_size": 24.4}, "B2GP-PLYP-D3(BJ) against ωB97M-V": {"on_each_member's_sign": {"agree": 5, "disagree": 0}, "on_each_pair's_order": {"agree": 7, "disagree": 0, "too_close_to_tell": 3}, "mean_difference": -0.036, "mean_absolute_difference_as_percent_of_the_mean_size": 0.4, "mean_absolute_difference_in_changes_between_members_as_percent_of_their_mean_size": 6.1}, "CCSD(T) against ωB97M-V": {"on_each_member's_sign": {"agree": 5, "disagree": 0}, "on_each_pair's_order": {"agree": 7, "disagree": 0, "too_close_to_tell": 3}, "mean_difference": 0.116, "mean_absolute_difference_as_percent_of_the_mean_size": 1.3, "mean_absolute_difference_in_changes_between_members_as_percent_of_their_mean_size": 3.6}}}, {"quantity": "the peak of the total cross section for ionisation by electrons, in Å²", "methods_and_checks": ["The binary-encounter-Bethe (BEB) model, on PySCF's Hartree–Fock orbitals with its threshold moved to DFT's ionisation energy, or on G₀W₀'s levels from ωB97X-D3(BJ). Both have core potentials beyond Ne. On 13 measured peak cross sections of main-group molecules (etchants, CO2 and halides of Si, Ga, Ge and Sn), BEB on Hartree–Fock's levels is off by a mean of 1.54 Å² (20.6%), and it misses the limits that were set beforehand (20% in values, 50% in their differences, and 85% of those with the right sign). On those 13, BEB on G₀W₀'s levels is off by 22.7%, and misses the limits too. On 7 more (alcohols, oxides of nitrogen and C2H2), which are too few to judge, the two are off by 12.5% and 20.6%, or 16.1% and 19.5% with a rough value for SiMe4."], "members": [{"member": "SiMe4", "BEB on Hartree–Fock's levels": 15.5, "BEB on G₀W₀'s levels": 16.5}, {"member": "SiMe3(NH2)", "BEB on Hartree–Fock's levels": 14.5, "BEB on G₀W₀'s levels": 16.0}, {"member": "SiMe2(NH2)2", "BEB on Hartree–Fock's levels": 14.0, "BEB on G₀W₀'s levels": 15.5}, {"member": "SiMe(NH2)3", "BEB on Hartree–Fock's levels": 13.5, "BEB on G₀W₀'s levels": 15.0}, {"member": "Si(NH2)4", "BEB on Hartree–Fock's levels": 13.3, "BEB on G₀W₀'s levels": 14.5}], "agreement": {"BEB on G₀W₀'s levels against BEB on Hartree–Fock's levels": {"on_each_member's_sign": {"agree": 5, "disagree": 0}, "on_each_pair's_order": {"agree": 10, "disagree": 0}, "mean_difference": 1.34, "mean_absolute_difference_as_percent_of_the_mean_size": 9.5, "mean_absolute_difference_in_changes_between_members_as_percent_of_their_mean_size": 24.1}}}, {"quantity": "the mean static electronic polarisability, in Å³", "methods_and_checks": ["ωB97M-V without its VV10 term, in PySCF, with all electrons in x2c-TZVPPall and diffuse functions. The polarisability is the electronic part alone, from the dipole in small static fields. The check that follows covers only the members that are marked as within it. On 16 measured polarisabilities (of hydrides, halides, three metallocenes and OsO4), ωB97M-V is off by a mean of 0.31 Å³ (3.6%), which passes the limit of 6% that was set beforehand, as do its trends."], "members": [{"member": "SiMe4", "ωB97M-V": 11.6}, {"member": "SiMe3(NH2)", "ωB97M-V": 11.0}, {"member": "SiMe2(NH2)2", "ωB97M-V": 10.4}, {"member": "SiMe(NH2)3", "ωB97M-V": 9.71}, {"member": "Si(NH2)4", "ωB97M-V": 9.05}]}]}